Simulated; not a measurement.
{"formula": "Na3La3ZrTe8", "space_group": "R-3m", "property": "electric field gradients and quadrupole couplings", "method": {"name": "r²SCAN+rVV10", "program": "dft", "known_error": "In our tests on 74 crystals, 83 quadrupole couplings of various elements lay typically 10% from the measured ones, and within 25% four times in five, though small ones can be far off."}, "notes": ["The gradients are for atoms at rest. Vzz is the tensor's principal value of largest size. A coupling is the size of eQVzz/h, for the isotope's tabulated quadrupole moment Q (Stone, IAEA, INDC(NDS)-0833, 2021). A site's number counts its element's sites in the structure's order.", "Spin–orbit coupling is left out, which can move the gradients at and beside Te. In our tests it moved some heavy elements' by next to nothing, and Bi's in Bi₂Se₃ by over half.", "The remaining notes are on the crystal's structure and ground state.", "The gap in r²SCAN+rVV10 is typically 20 to 30% too narrow, by our tests.", "With spin–orbit coupling a gap in r²SCAN+rVV10 is usually too narrow, so it needn't be nearer the real one than the gap without."], "values": {"sites": {"Na": {"Vzz_1e21_V_per_m2": 0.045, "asymmetry": 0.42, "Vzz_axis": "at right angles to c", "isotope": "23Na", "quadrupole_coupling_size_MHz": 0.113, "highest_NQR_line_MHz": 0.058}, "La": {"Vzz_1e21_V_per_m2": 2.6, "asymmetry": 0.02, "isotope": "139La", "quadrupole_coupling_size_MHz": 13.0, "highest_NQR_line_MHz": 2.78}, "Zr": {"Vzz_1e21_V_per_m2": -1.05, "asymmetry": 0.0, "isotope": "91Zr", "quadrupole_coupling_size_MHz": 4.46, "highest_NQR_line_MHz": 1.34}, "Te1": {"Vzz_1e21_V_per_m2": 1.71, "asymmetry": 0.0}, "Te2": {"Vzz_1e21_V_per_m2": 7.78, "asymmetry": 0.17}}}, "structure": {"cell": {"a": 9.051, "c": 22.249}, "sites": [["Na", "9d", 0.5, 0, 0.5], ["La", "9e", 0.5, 0, 0], ["Zr", "3a", 0, 0, 0], ["Te", "6c", 0, 0, 0.2502], ["Te", "18h", 0.154, 0.846, 0.0773]], "relaxed_in": "r²SCAN+rVV10", "starting_structure": "a calculated one from the Alexandria database"}, "ground_state": {"method": "r²SCAN+rVV10", "program": "dft", "energy_above_hull_meV_per_atom": 36, "magnetic_order": "none"}, "run_times": {"this_property": ["r²SCAN+rVV10 single point with electric field gradients (15 atoms, 4×4×4 k-mesh): 42 s on 4 vCPUs (Intel Xeon)."]}}